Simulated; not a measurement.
{"formula": "K2Hf2O5", "space_group": "Pnna", "property": "refractive index and optical absorption", "method": {"name": "r²SCAN by independent particles, moved to HSE06's gap, without excitons, local fields, phonons or spin–orbit coupling", "program": "dft", "known_error": "In our tests on 54 crystals with direct gaps over 1.2 eV, it missed the refractive index measured below the gap by 3% on average, while Abbe numbers were about a quarter too high, and absorption near the edge was often only half the measured."}, "notes": ["The onsets share the error of HSE06's gap. In our tests on 19 crystals other than halides to which it gave over 6 eV, HSE06 missed the measured gap, mostly an edge of absorption, by 0.65 eV on average, and was usually too narrow.", "Coordinates of k are in the reciprocal axes of the conventional cell.", "The remaining notes are on the crystal's structure and ground state.", "The gap in r²SCAN is typically 20 to 30% too narrow, by our tests."], "values": {"refractive_index_at_long_wavelengths": 1.84, "electronic_permittivity": 3.37, "refractive_index_at_589_nm": 1.86, "refractive_index_at_589_nm_by_polarisation": {"along a": 1.88, "along b": 1.85, "along c": 1.85}, "birefringence_at_long_wavelengths": 0.028, "birefringence_at_589_nm": 0.031, "abbe_number": 46, "onset_of_direct_absorption_at_1_per_μm_eV": 6.31, "onset_above_band_gap_eV": 0.17, "onset_of_direct_absorption_at_10_per_μm_eV": 6.64, "direct_absorption_at_589_nm_per_μm": 0, "efficiency_of_an_ideal_solar_cell_0.5_μm_thick_by_direct_absorption_percent": 0.0}, "structure": {"cell": {"a": 5.812, "b": 10.7, "c": 8.692}, "sites": [["K", "8e", 0.0678, 0.1668, 0.0751], ["Hf", "8e", 0.0324, 0.0763, 0.6598], ["O", "4c", 0.25, 0, 0.2456], ["O", "4c", 0.25, 0, 0.8245], ["O", "4d", 0.4932, 0.25, 0.25], ["O", "8e", 0.1276, 0.6066, 0.9493]], "relaxed_in": "r²SCAN", "starting_structure": "a calculated one from the Materials Project"}, "ground_state": {"method": "r²SCAN", "program": "dft", "energy_above_hull_meV_per_atom": 5, "magnetic_order": "none"}, "notes_on_the_results": {"notes": ["Every transition is moved up by 1.11 eV, which makes the least direct gap 6.15 eV, as in HSE06. That is also its band gap, to within 0.02 eV.", "The transition across r²SCAN's least direct gap, at the zone-boundary point k = (0, 0, 0.5), is weak: its Kane energy 2|p|²/m is 0.01 eV, as a mean over polarisations (0.00 along a, 0.03 along b and 0.00 along c). Several states lie at each end, and the Kane energy is summed over those at one end. The first transition at that point whose mean Kane energy is 1 eV or more lies 0.54 eV higher.", "Some polarisation reaches 1 per μm at 6.27 eV, and at 6.36 eV all of them do, a spread of 0.09 eV. By axis, it is first reached at 6.27 eV along a, 6.30 eV along b and 6.36 eV along c.", "Up to 13 eV, the mean ε₂, smoothed by 0.1 eV, has peaks of 4.5 at 8.2 eV and 3.6 at 10.6 eV."]}, "run_times": {"this_property": ["HSE06 single point with band energies (36 atoms, 18 k-points, bands at 7 k-points): 47 s on 32 vCPUs (AMD EPYC).", "r²SCAN single point with independent-particle optics (36 atoms, 36 k-points, 18-point k-mesh for the optics, 353 bands, k·p interpolation between the k-points): 3.0 min on 4 vCPUs (AMD EPYC).", "r²SCAN single point with independent-particle optics (36 atoms, 36 k-points, 1 k-point for the optics, 110 empty bands): 71 s on 4 vCPUs (AMD EPYC).", "Together these used 42 vCPU-minutes."]}}